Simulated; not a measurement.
{"what": "The passage of one Li atom through monolayer 1H-MoS₂ with three empty S columns about one ring.", "series": ["Metals through monolayer 1H-MoS₂ with three empty S columns about one ring (the metal changes)", "Li through openings in monolayer 1H-MoS₂ (the opening changes)"], "method": "Plane-wave PAW DFT in our DFT code, with a smooth cutoff about 450 eV, Gaussian smearing of 0.01 eV, a dipole correction and a search for lower electronic states at each minimum and top. Structures, and every value that names no other method, are from r²SCAN+rVV10 on Γ alone, at its own lattice constant. The values of HSE06+rVV10, rev-vdW-DF2, RPBE are single points at those structures, and not their own minima or saddles. HSE06's rVV10 has our DFT code's own fitted damping. RPBE has no dispersion. Each value under energies includes the change that r²SCAN+rVV10 gave on a Γ-centred 3×3 k-mesh. The periodic cell is neutral, with one guest, and the sheet free-standing, with no substrate, metal film or field. Energies are static, with no zero-point or thermal terms, and with collinear spin and no spin–orbit coupling.", "search": "The learned potential PET-MAD-S 1.6 proposed the structures: it dropped the atom on up to ten spots of each face (or of one, where they're alike) and put it at 16 random places in the sheet, all within 2.4 Å of the defect's middle, and relaxed 9 ways through, of which 1 had its minima relaxed in DFT. The minima and tops given here were then relaxed in r²SCAN+rVV10, with every atom free and the cell fixed, the tops by a climbing elastic band. The atom was also dropped into the widest channel in r²SCAN+rVV10 itself. The path is the lowest over all those hops, which may be joined through copies by symmetry. Hops that looked far lower than the highest weren't climbed. No path was tried on which the atom stays behind in place of one of the sheet's, so a lower route may exist. The landings and the path were chosen on the coarser k-mesh. In choosing the deepest minimum, one more within 0.15 eV of the lowest was also compared on the finer one.", "lab_check": "The barriers are unchecked, as we found no measured one for a metal's passage through a known opening. Against related measurements, mostly on supported sheets or bulk crystals, r²SCAN+rVV10 missed two of our marks. Taking a top under the free atom's energy plus 0.3 eV as passable, it gave 4 of 5 reported outcomes (3 of them inferred with DFT's help), but not the only one that was blocked, Au at bilayer silica. For K on graphene it gave a binding 46% (0.46 eV) stronger, and a height just over 7% lower, than those on graphite, against marks of 25% and 7%. It met our marks on 6 bond lengths in graphene's holes (1.2% off on average; 4 are EXAFS fits of N-doped carbon powders) and on adatoms' sites and magnetism (5 of 6 right, but not Co's site).", "known_errors": "The search can miss a lower path or minimum. A second one, with other random starts and twice the effort, moved 5 of 58 random cases' barriers by over 0.1 eV: one down by 0.4 eV (53%), and four up by 8 to 14%. Another learned potential led DFT to a barrier over 0.1 eV lower in 2 of 27 (by 4 to 5%), and to such a deeper minimum in 1 of 28 (by 7% of its binding). Cells about twice as large moved 10 barriers by 0.05 eV on average (1.5% of their mean, but 45% of the smallest), and their binding energies by up to 7%, though the cases that depend most on the k-mesh weren't among them. In 4 cases VASP, on the same structures, differed by up to 0.02 eV in the barrier (at most 8%) and up to 0.13 eV in the binding energy (29% of that one).", "definitions": "A minimum counts if the guest has pulled none of the sheet's atoms from its place and lies within 3.2 Å of the defect's axis, or else only where no other was found. A landing is the lowest such one that an atom dropped from that side relaxed into, which can lie within the sheet, or at which the proposed paths stopped at over 2.1 Å from the middle on that side, if the way from there has the same top. A barrier is the path's top over that landing, so it leaves out the energy to get away again afterwards. The binding energy is the free atom's and the empty sheet's, less that of the deepest minimum that counts, which needn't lie on the path. A height is over the sheet's middle plane, as that lies about the atom. The solid metal is bcc Li.", "empty_sheet": {"cell": "Mo27S48", "unstrained_lattice_constant_A": 3.172, "faces_are_alike": true, "widest_straight_channel_radius_to_the_nuclei_A": 1.84, "cell_moment_muB": {"r²SCAN+rVV10": 2.0, "HSE06+rVV10": 2.0, "rev-vdW-DF2": 0.0, "RPBE": 2.0}, "highest_filled_and_lowest_empty_level_from_the_upper_vacuum_eV": {"r²SCAN+rVV10": [-5.76, -5.4], "HSE06+rVV10": [-6.04, -5.14]}, "about": "This is the lowest form that was found from starts near the plain cut. One whose atoms have hopped to other sites could be lower.", "largest_move_as_the_opening_relaxed_A": 0.34}, "free_atom_moment_muB": {"r²SCAN+rVV10": 1.0, "HSE06+rVV10": 1.0, "rev-vdW-DF2": 1.0, "RPBE": 1.0}, "energies": {"barrier_from_above_eV": {"r²SCAN+rVV10": 2.71, "HSE06+rVV10": 2.49, "rev-vdW-DF2": 2.61, "RPBE": 2.73}, "binding_energy_eV": {"r²SCAN+rVV10": 3.21, "HSE06+rVV10": 3.14, "rev-vdW-DF2": 3.2, "RPBE": 2.92}, "top_over_the_free_atom_eV": {"r²SCAN+rVV10": -0.5, "HSE06+rVV10": -0.65, "rev-vdW-DF2": -0.59, "RPBE": -0.19}, "deepest_minimum_over_the_solid_metal_eV": {"r²SCAN+rVV10": -1.58}, "top_over_the_solid_metal_eV": {"r²SCAN+rVV10": 1.13}, "deepest_minimum_over_an_adatom_on_the_perfect_sheet_eV": {"r²SCAN+rVV10": -1.3, "HSE06+rVV10": -1.21, "rev-vdW-DF2": -1.47, "RPBE": -1.51}, "top_over_an_adatom_on_the_perfect_sheet_eV": {"r²SCAN+rVV10": 1.41, "HSE06+rVV10": 1.28, "rev-vdW-DF2": 1.13, "RPBE": 1.22}}, "agreement": {"barrier_from_above": "The 4 functionals span 0.24 eV (9% of r²SCAN+rVV10's value), and agree on the sign.", "binding_energy": "The 4 functionals span 0.29 eV (9% of r²SCAN+rVV10's value), and agree on the sign.", "top_over_the_free_atom": "The 4 functionals span 0.46 eV (92% of r²SCAN+rVV10's value), and agree on the sign."}, "rates": {"about": "log₁₀ of the passages a second of an atom at the upper landing, by Arrhenius's law with an assumed, and not calculated, attempt frequency of 10¹³ per second. It leaves out getting away on the far side, and the atom's leaving by easier ways.", "at_100_C": {"r²SCAN+rVV10": -23.6, "HSE06+rVV10": -20.6, "rev-vdW-DF2": -22.3, "RPBE": -23.9, "spread_in_decades": 3.2}, "at_400_C": {"r²SCAN+rVV10": -7.3, "HSE06+rVV10": -5.6, "rev-vdW-DF2": -6.5, "RPBE": -7.4, "spread_in_decades": 1.8}}, "landing_from_above": {"height_A": 2.5, "nearest_neighbours_A": {"S": [2.52, 2.57], "Mo": [2.9, 3.1]}, "guest_hirshfeld_moment_muB": 0.0, "guest_bader_charge_e": 0.91, "largest_move_of_a_sheet_atom_A": 0.42, "cell_moment_muB": {"r²SCAN+rVV10": 1.0, "HSE06+rVV10": 1.0, "rev-vdW-DF2": 1.0, "RPBE": 1.0}, "highest_filled_and_lowest_empty_level_from_the_upper_vacuum_eV": {"r²SCAN+rVV10": [-5.44, -5.02], "HSE06+rVV10": [-5.74, -4.89]}}, "top_of_the_path": {"height_A": -0.08, "nearest_neighbours_A": {"Mo": [2.22, 2.34, 2.69, 2.83], "S": [2.36]}, "guest_hirshfeld_moment_muB": 0.07, "guest_bader_charge_e": 0.81, "sheet_bonds_opened": ["Mo–Mo from 2.81 to 3.39 Å", "Mo–Mo from 2.84 to 4.55 Å"], "largest_move_of_a_sheet_atom_A": 1.24, "cell_moment_muB": {"r²SCAN+rVV10": 1.0, "HSE06+rVV10": 1.0, "rev-vdW-DF2": 1.0, "RPBE": 1.0}, "highest_filled_and_lowest_empty_level_from_the_upper_vacuum_eV": {"r²SCAN+rVV10": [-5.87, -5.4], "HSE06+rVV10": [-6.23, -5.32]}, "energy_of_bending_the_sheet_alone_eV": 1.38}, "path": {"about": "From above to below, in r²SCAN+rVV10, without the finer mesh. Energies count from the landing from above, and the images' include the smearing's entropy.", "steps": [{"minimum_eV": 0.0, "height_A": 2.5, "nearest_neighbours_A": {"S": [2.52, 2.57], "Mo": [2.9, 3.1]}}, {"hop": "not climbed, as it looked far lower than the highest"}, {"minimum_eV": 0.06, "height_A": 2.58, "nearest_neighbours_A": {"S": [2.52, 2.52], "Mo": [2.92, 3.05]}}, {"hop": "climbed", "top_eV": 2.66, "images_height_A": [2.58, 2.46, 1.94, 0.93, -0.08, -1.03, -1.96, -2.49, -2.58], "images_eV": [0.06, 0.03, 0.51, 1.92, 2.67, 1.63, 0.47, 0.01, 0.06], "images_cell_moment_muB": [1.0, 1.0, 1.0, 1.0, 1.0, 1.0, 1.0, 1.0, 1.0]}, {"minimum_eV": 0.06, "height_A": -2.58, "nearest_neighbours_A": {"S": [2.52, 2.52], "Mo": [2.92, 3.05]}}, {"hop": "not climbed, as it looked far lower than the highest"}, {"minimum_eV": 0.0, "height_A": -2.5, "nearest_neighbours_A": {"S": [2.52, 2.57], "Mo": [2.9, 3.1]}}], "crosses_this_far_from_the_axis_A": 2.1}, "structures": {"about": "Cartesian positions in Å, from r²SCAN+rVV10, of the guest and of 24 of the sheet's atoms about its way.", "cell": [[14.276, 8.242, 0.0], [-14.276, 8.242, 0.0], [0.0, 0.0, 17.0]], "empty": ["Mo 3.05 1.74 0.00", "S -3.13 3.54 1.55", "S -3.13 3.54 -1.55", "Mo 0.00 1.65 0.00", "Mo -1.56 4.42 0.00", "S 0.00 3.32 1.59", "S 0.00 3.32 -1.59", "Mo 1.56 4.42 0.00", "Mo -3.07 -3.56 0.00", "S -1.51 -4.49 1.54", "S -1.51 -4.49 -1.54", "Mo 0.00 -3.51 0.00", "S 1.51 -4.49 1.54", "S 1.51 -4.49 -1.54", "Mo -1.57 -0.68 0.00", "Mo 1.57 -0.68 0.00", "S 2.95 -1.66 1.58", "S 2.95 -1.66 -1.58", "Mo -4.66 -0.88 0.00", "S -2.95 -1.66 1.58", "S -2.95 -1.66 -1.58", "S -4.67 0.93 1.55", "S -4.67 0.93 -1.55", "Mo -3.05 1.74 0.00"], "landing_from_above": ["Li -2.23 0.59 2.49", "Mo 3.00 1.74 0.01", "S -3.11 3.56 1.53", "S -3.12 3.58 -1.57", "Mo -0.12 1.72 0.02", "Mo -1.56 4.49 -0.01", "S -0.02 3.42 1.59", "S -0.01 3.40 -1.57", "Mo 1.55 4.46 0.01", "Mo -3.05 -3.58 0.01", "S -1.51 -4.51 1.55", "S -1.51 -4.50 -1.55", "Mo 0.01 -3.54 0.00", "S 1.52 -4.51 1.55", "S 1.52 -4.51 -1.55", "Mo -1.26 -0.97 -0.02", "Mo 1.29 -0.96 0.00", "S 2.84 -1.68 1.59", "S 2.85 -1.68 -1.58", "Mo -4.59 -0.87 -0.01", "S -2.83 -1.69 1.59", "S -2.85 -1.68 -1.58", "S -4.59 0.93 1.53", "S -4.62 0.93 -1.55", "Mo -2.98 1.78 -0.04"], "top_of_the_path": ["Li -2.09 0.17 -0.03", "Mo 3.06 1.80 0.01", "S -3.23 3.73 1.58", "S -3.22 3.80 -1.67", "Mo 0.35 1.61 0.04", "Mo -1.61 4.43 -0.02", "S 0.02 3.33 1.57", "S 0.03 3.27 -1.56", "Mo 1.57 4.46 0.00", "Mo -3.07 -3.65 0.06", "S -1.58 -4.65 1.62", "S -1.59 -4.61 -1.56", "Mo -0.06 -3.75 0.03", "S 1.56 -4.56 1.57", "S 1.52 -4.57 -1.59", "Mo -0.77 -1.57 0.33", "Mo 1.61 -0.57 -0.11", "S 2.88 -1.65 1.52", "S 2.98 -1.70 -1.64", "Mo -4.59 -0.81 0.01", "S -2.81 -1.72 1.60", "S -2.62 -1.69 -1.38", "S -4.76 0.98 1.54", "S -4.79 0.94 -1.62", "Mo -3.42 2.10 -0.09"]}, "run_times": ["relaxation with r²SCAN+rVV10 in our DFT code (3 atoms): 6 s on 8 vCPUs (AMD EPYC).", "starting structures, relaxed by the learned potential PET-MAD-S 1.6 (75 atoms): 55 s on 4 vCPUs (AMD EPYC).", "r²SCAN+rVV10 relaxations in our DFT code, with searches for lower electronic states, 24 runs (75 to 76 atoms): 355 to 1,198 s each on 16 vCPUs (AMD EPYC, Intel Xeon).", "a search for resting places and paths, by the learned potential PET-MAD-S 1.6 (76 atoms): 713 s on 8 vCPUs (Intel Xeon).", "r²SCAN+rVV10 climbing elastic band in our DFT code, with a search for lower electronic states at its top (76 atoms): 3,746 s on 16 vCPUs (Intel Xeon).", "single points in our DFT code, with searches for lower electronic states, by r²SCAN+rVV10, rev-vdW-DF2, RPBE, 5 runs (1 to 76 atoms): 48 to 1,257 s each on 16 vCPUs (AMD EPYC, Intel Xeon, Intel Xeon 6975P-C).", "HSE06+rVV10 single point in our DFT code, started from r²SCAN+rVV10's, with searches for lower electronic states, 2 runs (76 atoms): 2,547 to 4,270 s each on 16 vCPUs (Intel Xeon).", "single points in our DFT code, with searches for lower electronic states, by r²SCAN+rVV10 (75 atoms): 804 s on 16 vCPUs (AMD EPYC 9755).", "HSE06+rVV10 single point in our DFT code, started from r²SCAN+rVV10's, with searches for lower electronic states, 2 runs (1 to 75 atoms): 12 to 61 s each on one H200.", "r²SCAN+rVV10 relaxation of the solid metal in our DFT code (1 atoms): 15 s on 8 vCPUs (AMD EPYC)."]}